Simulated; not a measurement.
{"formula": "NiNb2O6", "space_group": "P4_2/mnm", "property": "vacancy", "of": {"defect": "Ni vacancy", "charge": 0}, "method": {"name": "r²SCAN+U (U = 2.4 eV on Ni) supercell, relaxed in a fixed cell", "program": "dft", "known_error": ""}, "notes": ["Only the neutral defect was calculated, though in a crystal with a gap a charged one may cost less.", "The remaining notes are on the crystal's structure and ground state.", "In our tests on oxides of divalent Mn or Ni, the gap in r²SCAN with a U was mostly too narrow, by up to 1.8 eV.", "r²SCAN+U can choose the wrong magnetic order, or give one to a crystal that really has none."], "values": {"formation_energy_with_its_atom_put_in_its_element_eV": null, "element_as": null, "change_of_net_moment_muB": null}, "structure": {"cell": {"a": 4.733, "c": 9.098}, "sites": [["Ni", "2a", 0, 0, 0], ["Nb", "4e", 0, 0, 0.3315], ["O", "4f", 0.3097, 0.3097, 0], ["O", "8j", 0.2976, 0.2976, 0.3262]], "relaxed_in": "r²SCAN+U (U = 2.4 eV on Ni)", "starting_structure": "a calculated one from the Materials Project"}, "ground_state": {"method": "r²SCAN+U", "program": "dft", "energy_above_hull_meV_per_atom": 30, "magnetic_order": "antiferromagnetic"}, "notes_on_the_results": {"notes": ["Its energy isn't settled. The crystal itself has a lower form, into which the defect lets it relax. With the atom put back, the supercell of 108 atoms relaxes to 6 meV per atom under the crystal, or 0.70 eV in all. There Nb has moved furthest, by 0.23 Å, and to within 0.1 Å the space group is P-1. In a supercell of 108 atoms that repeats every 10.3 Å, the calculation gave 5.03 eV for the vacancy, against Ni's fitted energy. The vacancy is set against the supercell relaxed without it, which lies 0.70 eV under the undistorted crystal. A lone vacancy's energy in this crystal may be very different, so nothing here counts as a value. A learned potential (PET-OMat) finds the crystal itself ready to distort, as DFT does, so DFT started from the undistorted crystal. There was no general search for other minima, and one may be lower. Two further starting structures for DFT had a new bond between two of the vacancy's anions. Those gave no clearly lower form.", "The remaining notes are on the crystal's structure and ground state.", "The crystal lies 30 meV per atom above another structure of this formula, a measured one (COD 2002316) in space group Pbcn."]}, "run_times": {"this_property": ["The learned potential PET-OMat, relaxations of a supercell with a vacancy (107 atoms, 1 defect position): 2.5 min on 16 vCPUs (AMD EPYC).", "r²SCAN+U relaxation in a fixed cell, 6 runs (8 k-points, spin-polarised): from 11 s (108 atoms, 8 steps) to 28 s (107 atoms, 14 steps) on one H100 GPU, summing to 1.8 min.", "r²SCAN+U relaxation in a fixed cell, 4 runs (107 atoms, 8 k-points, spin-polarised): from 3.0 min (11 steps) to 12 min (17 steps) on 16 vCPUs, summing to 24 min.", "r²SCAN+U single point, 2 runs (36 atoms, spin-polarised): 65 s (24 k-points) and 1.9 min (36 k-points) on 4 vCPUs (Intel Xeon).", "r²SCAN+U single point, 2 runs (12 k-points, spin-polarised): 1.8 min (108 atoms) and 3.5 min (107 atoms) on 16 vCPUs.", "Together these used 8.7 vCPU-hours and 1.8 min of an H100.", "Its runs, timed or not, include those on the perfect crystal, but not any shared ones behind its element's energy."]}}